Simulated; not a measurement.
{"formula": "ThIr3B2", "space_group": "P6/mmm", "property": "Mössbauer parameters", "of": {"nucleus": "193Ir"}, "method": {"name": "r²SCAN", "program": "dft", "known_error": "These runs use the DFT code's usual PAW data, as the ground state did."}, "notes": ["The hyperfine field rests on the calculated magnetic order, leaves out its orbital and dipolar parts, which can be as large, and isn't given as a value. It has hardly been tested at this nucleus, and may be several times off.", "Spin–orbit coupling is left out, which can move the gradients at and beside Th and Ir. In our tests it moved some heavy elements' by next to nothing, and Bi's in Bi₂Se₃ by over half.", "The gradients are those of the magnetic state, whose order, uneven filling of the orbitals or slight distortion can give a site a gradient or an asymmetry that the structure's symmetry forbids.", "Where the asymmetry is near 1, the signs and Vzz's axis say little.", "A range runs over a site's atoms, which the magnetic state makes differ.", "The remaining notes are on the crystal's structure and ground state.", "A real form can lie above another if it is made at high pressure or temperature. DFT can also misrank two forms, as r²SCAN puts rutile above anatase, and hcp Co above bcc."], "caution": "The crystal's structure or ground state is in some doubt; see the notes after the results.", "structure": {"cell": {"a": 5.467, "c": 3.231}, "sites": [["Th", "1a", 0, 0, 0], ["Ir", "3g", 0.5, 0, 0.5], ["B", "2c", "1/3", "2/3", 0]], "relaxed_in": "r²SCAN", "starting_structure": "a measured one from the Crystallography Open Database"}, "values": {"sites": {"Ir": {"isomer_shift_mm_per_s": 0.09, "quadrupole_splitting_mm_per_s": 1.76, "Vzz_1e21_V_per_m2": 10.2, "asymmetry": {"from": 0.85, "to": 0.87}, "Vzz_axis": "along c", "contact_hyperfine_field_T": null}}}, "ground_state": {"method": "r²SCAN", "program": "dft", "energy_above_hull_meV_per_atom": 23, "magnetic_order": "antiferromagnetic", "kind_of_order_is_decided_in_this_method": false}, "notes_on_the_results": {"notes": ["The parameters are for atoms at rest. Velocities are for the γ ray of 73 keV. The splitting has the sign of eQVzz, for the ground level's tabulated quadrupole moment Q of +751 mb (Stone, IAEA, INDC(NDS)-0833, 2021).", "At Ir, a coarser mesh of k-points changes the quadrupole splitting by 0.08 mm/s.", "At Ir the calculation gives a contact hyperfine field of size 0.0 to 0.5 T.", "By Löwdin's projections in the DFT code, Ir's d orbitals hold 7.83 electrons, and dxy + dx²−y² − (dxz + dyz)/2 − dz² is −0.03, with z along the axis of Vzz. These counts move charge from anions to cations, so they compare only between sites with like neighbours, and to about 0.03 electron. A positive imbalance makes Vzz more positive, but uneven p orbitals, which aren't counted, often outweigh it.", "The isomer shift is against Ir metal, from the density at the nucleus by a straight line that is fitted to the measured shifts of 7 sites. So few sites make the known error itself unsure, and five of them are complex ions, which we calculated in salts of our own choice.", "The remaining notes are on the crystal's structure and ground state.", "The crystal lies 23 meV per atom above another structure of this formula, one from our own calculations in space group Ama2.", "The magnetic order is undecided, since the lowest states are too close to rank with confidence. Only some starts reach its moments, and DFT often gives such a metal moments that the real one lacks, so this one's may not be real."]}, "run_times": {"this_property": ["r²SCAN single point with electric field gradients (12 atoms, 1,120 k-points, spin-polarised): 56 s on 16 vCPUs (Intel Xeon).", "r²SCAN single point with electric field gradients on a coarser k-mesh as a check (12 atoms, 528 k-points, spin-polarised): 2.1 min on 4 vCPUs (Intel Xeon).", "r²SCAN single point (12 atoms, 750 k-points, spin-polarised): 40 s on 16 vCPUs (AMD EPYC).", "Together these used 34 vCPU-minutes."]}}